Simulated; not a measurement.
{"title": "Selective deposition: a molecule's loss from a full layer of OctPO₃H₂ [octylphosphonic acid] on methylated amorphous SiO₂ (a model of SiOCH), with 2.8 Si–CH₃ and 1.4 OH per nm², by heat", "notation": "A star marks what is bound to the surface. Where an atom or a bond is called the face's, it may be the layer's.", "scope": "Only a few sorts of loss were searched, and “the by-product” is whatever leaves the layer. The molecule's going back as it came isn't among them. A step that takes a proton of the face's was tried only for a molecule with one nearby. No other isomer of what leaves was searched.", "series": [{"series": "Selective deposition: a molecule's loss from a layer of OctPO₃H₂ [octylphosphonic acid] on each surface, by heat", "what_changes": "the surface"}, {"series": "Selective deposition: a molecule's loss from a layer of each inhibitor on methylated amorphous SiO₂ (a model of SiOCH), with 2.8 Si–CH₃ and 1.4 OH per nm², by heat", "what_changes": "the inhibitor"}], "method": {"slab": "The slab was cut from a glass that the learned potential PET-MAD-S 1.6 quenched from the melt, and that r²SCAN+rVV10 relaxed to zero stress. Its lower part is held, and the cut bonds there are capped with H or OH. That potential chose which silanols to condense, and CH₃ then took the place of four of the six OH that were left. One OH lies in the open, and the other is sheltered, on a Si that also bears a CH₃. r²SCAN+rVV10 relaxed that, and found none of a learned potential's annealed forms lower. It carries a layer of PC₈H₁₈O₃ from OctPO₃H₂, held by O–Si bonds, in place of some of the face's OH (OctPO₃H₂ + OH* → PC₈H₁₈O₃* + H₂O), with 1 in the cell, or 0.7 per nm². Learned potentials proposed that packing, and it's full by our own criterion. For each sort of loss up to three molecules were tried, from the half that the potential finds better held (or the nearest pairs, for a disulfide), and the easiest is given. A weaker one may go sooner, and the last ones later. For this record DFT relaxed all but the 34 held atoms of the slab's 137 (Si₂₉PC₁₂H₃₇O₅₈), in a periodic cell of 12.05 by 12.04 Å at 91° (1.45 nm²) that is 30 Å high.", "dft": "Plane-wave PAW DFT, with a cutoff of 540 eV (around which the plane waves fade out), the Γ point alone, Gaussian smearing of 0.01 eV and a dipole correction. Each gas is one molecule in a box, at the same cutoff. Structures were converged on r²SCAN+rVV10's own forces, to 0.03 eV/Å unless a doubt says otherwise, by our optimiser, in which a learned potential only chooses the next point. Each energy is then a single point with a search for lower electronic states, magnetic ones included. The values in HSE06-D3(BJ), optB88-vdW, rev-vdW-DF2 and ωB97M-V are such single points on r²SCAN+rVV10's structures, and not those methods' own minima or saddles.", "search_for_reactions": "The sorts of reaction were chosen by rule, from the molecule's groups and the face's sites. Each was searched with the potential PET-MAD (PET-MAD-S 1.6, learned from r²SCAN without spin), with D3(BJ) added, from many conformers at a few sites of each kind, by climbing from half-made bonds and by driving them. DFT followed the likeliest paths of the likeliest sorts, going by their tops and by how firmly their products are held. A product is its own path's, and a lower one may lie at another site. No barrier was searched for between the layer and a path's own start. A lower path, or another reaction altogether, may exist.", "warnings": "The optimiser's points go through the program's interface for dynamics, which can warn of a trajectory's energy whenever the search jumps to an unrelated structure. A real change of electronic state at a given structure shows against its single point, and is then listed as a doubt.", "states": "All of these are r²SCAN+rVV10's, unless a key names another method. An atom's number is its place in the cell, and a bonded neighbour is any atom within about 1.3 times the sum of the covalent radii, which at a saddle can be a mere contact. Energies count from the surface before the step, with any arriving gas far away. An imaginary wavenumber is from DFT's curvature along a direction that the optimiser's model gave, so its size is a lower limit. A slab's gap and edges are those of the whole thin slab at its k-points, surface states and underside included, so they aren't the material's own. Where a molecule has no bound empty level, its LUMO is a state of its box. The dipole is the whole cell's, and is positive where its positive end is on top. Positions are those of the molecule and the atoms that hold it, with the vacuum along +z."}, "known_errors": ["This method's transition states missed our check against measurements: r²SCAN+rVV10 put 18 of 19, mostly of small molecules on silicon and metals, lower against the gas than experiments do, and was off by 0.38 eV on average (76% of their mean size, or 3.7 decades in a rate at 250 °C), and rev-vdW-DF2 by 0.30 eV (59%). A second check judged r²SCAN+rVV10's mean errors by pass marks that we fixed beforehand. Its measurements are mostly of small molecules, and its desorptions mostly of weakly bound ones, near 200 K. The 55 free-energy barriers to desorption from metals were 22% off, mostly too high, which passes, but is no better than guessing one value for all (rev-vdW-DF2 was 30% off, mostly too low, and misses). Without Au and Ag r²SCAN+rVV10's error is 32%, which would miss. The 31 on bare oxides and graphite were 18% off, which passes (rev-vdW-DF2 was 29% off, and misses). The 20 prefactors of desorption were 1.5 decades off, mostly too high, which only just passes, but is no better than guessing one value for all. The 16 free-energy barriers to a first reaction on metals were 26% off, mostly too low, which misses (rev-vdW-DF2 was 26% off, mostly too low, and misses). The 14 free-energy barriers to a layer's decomposition on metals were 51% off, mostly too high, which misses, and is no better than guessing one value for all (rev-vdW-DF2 was 50% off, and misses). The worst was four times too high, in a perfect layer that left its fragments no free site, and 3 more layers gave no value. The 10 chances that a precursor reacts at a collision were 4.2 decades off, too high in 8, which misses, and is no better than guessing one value for all (rev-vdW-DF2 was 4.0 decades off, too high in 8, and misses). About half of those references are our estimates from the dose that saturates a face, whereas the calculation is for its best site. The 12 chances that H₂ or CH₄ reacts at a collision with a metal were 1.6 decades off, too high in 12, which passes (rev-vdW-DF2 was 1.0 decades off, too high in 10, and passes). The 43 full layers' densities were 27% off, which misses. On metals the outcome was right for 42 of 43 molecules that react on heating, and 18 of 27 that leave whole, which misses. Another 5 of its slowest cases hadn't ended. No rate was checked for a precursor of Mo, Ru or Hf, on a native oxide, or for any precursor on a layer.", "Outside the rates, energies are electronic ones, extrapolated to no smearing, with no zero-point, thermal or entropy terms and no spin–orbit coupling. They hold for this slab and coverage, and the slab's size wasn't varied for this case.", "The layer is one small, perfect patch, and its neighbours' rearranging adds noise to every energy. A molecule beside a gap, a step or an earlier loss may go much sooner. One that has made further bonds to the face or to its neighbours, which this layer leaves out, may go much later.", "These are calculated steps on ideal slabs, and no forecast of whether or where a film grows, even where the methods agree. A rule that we built on such steps called 22 of 50 published cases of selective deposition rightly (44%), where always saying “no selectivity” gets 25.", "The SiOCH slab may not be in its lowest form. "], "doubts": ["This is one patch of 1.5 nm² of one glass, whose sites differ from each other and from other patches'. It has strained small rings, and hollows about 5 Å deep. Its methyls are all on top, where a real low-k film also has them inside, and often pores."], "reactions": [{"sort": "leaving with a proton of the face's", "equation": "C₈H₁₈O₃P* + H* → OctPO₃H₂", "reacting_bonds": {"where_the_path's_search_began": "with the proton of an OH bonded to one Si, for the first molecule that was tried", "bonds_to_form": ["H107–O117", "O106–Si71"], "bonds_to_break": ["O106–H107", "O117–Si71"]}, "outcome": "One saddle was found on the path. After that the atoms had to be dragged into the product's bonding, and fell out of it when they were let go, so the path's end is no minimum. The path's end lies 2.05 eV above the saddle.", "doubts": ["Some of these results are doubtful; see the notes after them."], "notes": ["Where two minima follow each other on the path, the saddle between them wasn't located. They can differ in conformation or in bonding."], "states": [{"state": "the path's start", "is": "a minimum", "energy_eV": 0.0, "lengths_Å": {"H107–O117": 4.12, "O106–Si71": 3.73, "O106–H107": 0.97, "O117–Si71": 1.63}}, {"state": "the saddle", "is": "a saddle", "energy_eV": 0.95, "lengths_Å": {"H107–O117": 3.28, "O106–Si71": 3.8, "O106–H107": 0.97, "O117–Si71": 1.9}, "angles_deg": {"O106–H107–O117": 76, "Si71–O117–H107": 79, "H107–O106–Si71": 63, "O117–Si71–O106": 57}, "imaginary_wavenumber_per_cm": 56, "bonded_neighbours_Å": {"Si71": "O78 1.62, O65 1.65, O66 1.68, O118 1.87, O117 1.90, P116 2.51", "O106": "H107 0.97, Si72 1.63", "H107": "O106 0.97", "O117": "P116 1.53, Si71 1.90"}, "bader_charges_e": {"Si71": 3.34, "O106": -1.46, "H107": 0.62, "O117": -1.59}, "gap_eV": {"r²SCAN+rVV10": 6.26, "HSE06-D3(BJ)": 7.22}, "dipole_e_Å": 0.45, "other_bonds_since_the_reactants": "Si71–O118 formed"}, {"state": "intermediate 1", "is": "a minimum", "energy_eV": 0.04, "lengths_Å": {"H107–O117": 4.11, "O106–Si71": 3.79, "O106–H107": 0.97, "O117–Si71": 3.45}, "other_bonds_since_the_reactants": "Si71–O118 formed"}, {"state": "the path's end", "is": "no minimum, but the point to which the atoms were dragged", "energy_eV": 3.0, "lengths_Å": {"H107–O117": 0.98, "O106–Si71": 2.27, "O106–H107": 2.07, "O117–Si71": 3.57}, "other_bonds_since_the_reactants": "Si71–O118 and Si74–O106 formed"}, {"state": "the leaving gas", "is": "a molecule of PC₈H₁₉O₃", "lengths_Å": {"H107–O117": 0.96}, "bonded_neighbours_Å": {"H107": "O117 0.96", "O117": "H107 0.96, P116 1.60"}, "bader_charges_e": {"H107": 0.61, "O117": -1.4}, "homo_lumo_gap_eV": {"r²SCAN+rVV10": 6.79, "HSE06-D3(BJ)": 7.32}}], "notes_on_the_results": {"doubts": ["In the saddle the molecule comes within 2.1 Å of its periodic image, so the values are those of a crowded layer.", "The surface after the step isn't the equation's product, since O106–Si71 parted again as it relaxed."]}}], "rates": {"about": "Rates are by transition-state theory, from each named method's energies on r²SCAN+rVV10's structures, with a value for each temperature. The spread is the range of the methods' logarithms. rev-vdW-DF2 and optB88-vdW are close kin, so their agreement shows little. Gases are ideal, with their translation, rigid rotation, symmetry number and spin. Every site is taken to cover 0.2 nm², to match the calculated one, to ignore its neighbours and to trap each molecule that strikes it while it's empty. Desorption follows from that by detailed balance. “At once” marks a constant over kT/h, about 10¹³ s⁻¹, where this theory fails and no spread is given. A reaction's rate is how fast an unreacted site is converted for good, if that were its only reaction. A layer's group that leaves as a molecule counts as lost only once it's in the gas. Tunnelling, other conformers and a weakly bound molecule's free gliding are left out, so the spread isn't the whole error. These are single steps on an ideal face, and not rates of growth.", "celsius": [150, 250, 350, 450], "reactions": [{"equation": "C₈H₁₈O₃P* + H* → OctPO₃H₂", "note": "No path was found, so it has no rate."}]}, "run_times": ["r²SCAN+rVV10 relaxation, with the learned potential PET-MAD choosing the steps, 2 runs (106 to 137 atoms): 42 to 115 s each on 16 vCPUs (AMD EPYC).", "r²SCAN+rVV10 single point, with a search for lower electronic states, 6 runs (106 to 137 atoms): 52 to 64 s each on 16 vCPUs (AMD EPYC).", "search for the step's paths with the learned potential PET-MAD and D3(BJ) (137 atoms): 4,240 s on 32 vCPUs (AMD EPYC).", "r²SCAN+rVV10 search for saddles and their ends in the DFT code, with the learned potential PET-MAD choosing the steps (137 atoms): 1,016 s on 16 vCPUs (AMD EPYC).", "r²SCAN+rVV10 relaxation of a molecule in the DFT code, with the learned potential PET-MAD choosing the steps (31 atoms): 87 s on 16 vCPUs (Intel Xeon).", "r²SCAN+rVV10 single point of a molecule in the DFT code, with a search for lower electronic states (31 atoms): 40 s on 16 vCPUs (AMD EPYC).", "search for the lowest product with the learned potential PET-MAD and D3(BJ) (137 atoms): 306 s on 32 vCPUs (AMD EPYC).", "rev-vdW-DF2 single point of a molecule in the DFT code, with a search for lower electronic states (31 atoms): 57 s on 16 vCPUs (Intel Xeon).", "optB88-vdW single point of a molecule in the DFT code, with a search for lower electronic states (31 atoms): 57 s on 16 vCPUs (AMD EPYC).", "HSE06-D3(BJ) single point of a molecule in the DFT code, with a search for lower electronic states (31 atoms): 131 s on 16 vCPUs (Intel Xeon).", "ωB97M-V single point of a molecule in the DFT code, with a search for lower electronic states (31 atoms): 158 s on 16 vCPUs (Intel Xeon).", "rev-vdW-DF2 single point, with a search for lower electronic states (137 atoms): 112 s on 16 vCPUs (Intel Xeon).", "optB88-vdW single point, with a search for lower electronic states (137 atoms): 113 s on 16 vCPUs (Intel Xeon).", "HSE06-D3(BJ) single point, with a search for lower electronic states (137 atoms): 224 s on 16 vCPUs (AMD EPYC).", "ωB97M-V single point, with a search for lower electronic states (137 atoms): 529 s on 16 vCPUs (AMD EPYC).", "rev-vdW-DF2 single points on 2 structures in the DFT code, with a search for lower electronic states (137 atoms): 226 s on 16 vCPUs (Intel Xeon).", "optB88-vdW single points on 2 structures in the DFT code, with a search for lower electronic states (137 atoms): 121 s on 16 vCPUs (AMD EPYC).", "HSE06-D3(BJ) single points on 2 structures in the DFT code, with a search for lower electronic states (137 atoms): 458 s on 16 vCPUs (AMD EPYC).", "ωB97M-V single points on 2 structures in the DFT code, with a search for lower electronic states (137 atoms): 2,225 s on 16 vCPUs (Intel Xeon).", "r²SCAN+rVV10 force constants by finite differences in the DFT code, 6 runs (137 atoms): 714 to 2,234 s each on 16 vCPUs (AMD EPYC, Intel Xeon)."]}